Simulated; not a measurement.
{"formula": "C15H13BrO5S", "space_group": "P-1", "property": "effective masses", "method": {"name": "r²SCAN+rVV10 without spin–orbit coupling or phonons, as the bare bands' conductivity masses, averaged over each edge's carriers at 300 K", "program": "The DFT code and BoltzTraP2 26.3.1"}, "notes": ["A carrier's mass is the harmonic mean over directions.", "The distance to the next band is the least at one k-point, among the states within 0.1 eV of the edge.", "A density-of-states mass gives the effective density of states at 300 K, and can lie under the conductivity mass where a band isn't parabolic.", "Values are capped at 50 mₑ. A heavier mass is only rough, and the interpolation's noise can make it far too light.", "Coordinates of k are in the reciprocal axes of the conventional cell.", "The remaining notes are on the crystal's structure and ground state.", "In a crystal of molecules, the gap in r²SCAN+rVV10 was typically 35 to 45% narrower than by G₀W₀ in our tests."], "structure": {"cell": {"a": 7.539, "b": 8.887, "c": 11.283, "alpha": 72.82, "beta": 89.54, "gamma": 79.66}, "sites": [["C", "2i", 0.0063, 0.3324, 0.1086], ["C", "2i", 0.1025, 0.8348, 0.7127], ["C", "2i", 0.138, 0.7119, 0.6578], ["C", "2i", 0.1446, 0.9848, 0.6498], ["C", "2i", 0.2142, 0.7414, 0.5423], ["C", "2i", 0.2209, 0.0117, 0.5342], ["C", "2i", 0.2332, 0.9603, 0.0118], ["C", "2i", 0.2477, 0.1736, 0.4625], ["C", "2i", 0.2578, 0.8875, 0.4799], ["C", "2i", 0.2802, 0.8178, 0.1063], ["C", "2i", 0.3231, 0.9809, 0.9013], ["C", "2i", 0.4168, 0.6956, 0.0922], ["C", "2i", 0.4598, 0.8623, 0.8842], ["C", "2i", 0.4703, 0.5433, 0.1954], ["C", "2i", 0.5051, 0.7208, 0.9807], ["H", "2i", 0.0571, 0.3195, 0.0209], ["H", "2i", 0.1058, 0.3709, 0.1577], ["H", "2i", 0.1199, 0.58, 0.9081], ["H", "2i", 0.1055, 0.5952, 0.7027], ["H", "2i", 0.1284, 0.0545, 0.0236], ["H", "2i", 0.2112, 0.8011, 0.1927], ["H", "2i", 0.1885, 0.2705, 0.5012], ["H", "2i", 0.3158, 0.9098, 0.3897], ["H", "2i", 0.3555, 0.4845, 0.2264], ["H", "2i", 0.3878, 0.3725, 0.0304], ["H", "2i", 0.4273, 0.5412, 0.8323], ["H", "2i", 0.471, 0.1202, 0.2021], ["H", "2i", 0.4761, 0.4325, 0.7238], ["O", "2i", 0.0246, 0.8223, 0.822], ["O", "2i", 0.0968, 0.1071, 0.7033], ["O", "2i", 0.1574, 0.2818, 0.8181], ["O", "2i", 0.3238, 0.202, 0.3651], ["O", "2i", 0.4004, 0.1787, 0.6953], ["S", "2i", 0.2552, 0.1539, 0.7774], ["Br", "2i", 0.2486, 0.5753, 0.4668]], "relaxed_in": "r²SCAN+rVV10", "starting_structure": "a measured one from the Crystallography Open Database"}, "values": {"electron_mass_mₑ": "over 50", "electron_masses_by_direction_mₑ": {"at 9° from b": 37, "at 15° from [1−11]": "over 50", "at 24° from the normal to the bc plane": "over 50"}, "electron_density_of_states_mass_mₑ": 14, "effective_density_of_conduction_states_at_300_K_per_cm3": 1.3e+21, "conduction_bottom_at": "Γ", "distance_to_the_next_conduction_band_eV": 0.35, "hole_mass_mₑ": 4.7, "hole_masses_by_direction_mₑ": {"at 4° from [1−10]": 1.8, "at 14° from [110]": 12, "at 3° from the normal to the ab plane": "over 50"}, "hole_density_of_states_mass_mₑ": 5.2, "effective_density_of_valence_states_at_300_K_per_cm3": 3e+20, "valence_top_at": "zone-boundary point k = (0, 0.5, 0)", "distance_to_the_next_valence_band_eV": 0.38}, "ground_state": {"method": "r²SCAN+rVV10", "program": "dft", "energy_above_hull_meV_per_atom": 276, "magnetic_order": "none"}, "notes_on_the_results": {"notes": ["Electrons, whose edge lies at Γ: 36.7 mₑ at 9° from b, 120 at 15° from [1−11] and 510 at 24° from the normal to the bc plane, with a harmonic mean of 80. Their density-of-states mass, with all bands and valleys, is 13.8 mₑ. At the edge's own wavevector, the next band lies 0.40 eV higher. Among the states within 0.1 eV of the edge, that vertical distance falls to about 0.35 eV.", "Holes, whose edge lies at the zone-boundary point k = (0, 0.5, 0): 1.83 mₑ at 4° from [1−10], 12.1 at 14° from [110] and 72 at 3° from the normal to the ab plane, with a harmonic mean of 4.68. Their density-of-states mass, with all bands and valleys, is 5.18 mₑ. At the edge's own wavevector, the next band lies 0.54 eV lower. Among the states within 0.1 eV of the edge, that vertical distance falls to about 0.38 eV.", "The remaining notes are on the crystal's structure and ground state.", "Its volume ends 6% smaller than in the measured structure from which it began. The calculation leaves out thermal and zero-point expansion."], "on_the_method": {"known_error": "We have no test on crystals of molecules or on bands as narrow as its electrons' and holes', whose masses depend strongly on the functional, and whose real carriers often hop as small polarons."}}, "run_times": {"this_property": ["r²SCAN+rVV10 single point with band energies, 5 runs (70 atoms, 18 k-points): from 27 s (bands at 20 k-points) to 3.1 min (bands at 320 k-points) on 16 vCPUs (Intel Xeon), summing to 6.3 min.", "BoltzTraP2, band interpolation and Boltzmann transport (70 atoms, 4 bands, 273 irreducible k-points): 3 s on 4 vCPUs (AMD EPYC).", "Together these used 1.7 vCPU-hours."]}}